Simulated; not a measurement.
{"formula": "La3CoWO6S3", "space_group": "P6_3/m", "property": "point defect", "of": {"defect": "Mg on La's site"}, "method": {"name": "r²SCAN supercell at one k-point, searched from several starting structures in PBEsol, corrected for its size, and set against HSE06's band edges", "program": "VASP 6.6.1, with our DFT code for the band edges and the permittivity, and pydefect 0.10.1 for the correction", "known_error": "Twenty-four acceptors' levels were 0.26 eV from measured ones on average, and mostly too deep, and localised holes were up to 0.8 eV too deep; formation energies were 0.5 eV off for Schottky and Frenkel pairs, nearly all in halides, and a like calculation of neutral oxygen vacancies was 0.8 eV off."}, "notes": ["Charges from +1 to −1 were calculated, in a supercell of 84 atoms whose images lie 10.9 Å apart. There, at one mean-value k-point, away from Γ, VASP relaxed nine defect structures with PBEsol, and then, with r²SCAN, the best at each charge that the defect held. A relaxation stops, often at its first step in the second functional, once it is predicted to gain under 4 meV more in the first or 8 meV in the second, and that gain is counted. One that runs out of steps may have up to 50 meV left. The size correction (after Kumagai and Oba) uses a static permittivity of 22 to 25 by axis.", "O₂ is taken as no richer than at 1000 K and 1 bar, and all else is at 0 K.", "Only the nearest neighbours are listed, so longer bonds may be left out. The host's Co may turn high-spin beside a defect, which wasn't sought, so lower states may have been missed. HSE06 may make the gap of a non-magnetic compound of Co far too wide, as it does pyrite's by over 1 eV, so levels may lie nearer one edge or both than is given. The edges' error also passes into the formation energies of charged states, and of those with a shallow or localised carrier.", "The remaining notes are on the crystal's structure and ground state.", "The gap in r²SCAN is typically 20 to 30% too narrow, by our tests."], "values": {"host_band_gap_eV": 1.98, "stable_charges": [0, -1], "further_charges_may_be_stable": true, "transition_levels": [{"charges": "0/-1", "above_valence_band_eV": 0.6, "below_conduction_band_eV": 1.38, "kind": "hole localised at the defect"}], "formation_energy_with_fermi_level_at_valence_band_top_eV": {"+1": 2.33, "0": 1.87, "-1": 2.47}, "formation_energy_with_fermi_level_in_mid_gap_eV": 1.48, "growth_for_these_energies": {"favours_the_defect": "most", "chemical_potentials_from_elements_at_0_K_eV": {"Mg": -3.65, "La": -6.45}, "in_equilibrium_with": ["elemental S", "solid CoS₂ from the Materials Project", "solid MgO from the Materials Project", "solid MgWO₄ from the Materials Project"]}, "unpaired_electrons": {"0": 1, "-1": 0}, "capture_of_a_carrier": {"charge_before": 0, "captures": "electron", "zero_phonon_line_eV": 1.38, "relaxation_energy_eV": 0.4, "mean_phonon_energy_meV": 36, "huang_rhys_factor": 11.3, "classical_barrier_to_nonradiative_capture_eV": 0.59, "emission_peak_if_radiative_eV": 0.98, "emission_width_at_300_K_eV": 0.37}}, "structure": {"cell": {"a": 9.385, "c": 5.539}, "sites": [["La", "6h", 0.4055, 0.09, 0.25], ["Co", "2b", 0, 0, 0], ["W", "2c", "1/3", "2/3", 0.25], ["O", "12i", 0.1626, 0.5265, 0.0259], ["S", "6h", 0.0441, 0.8318, 0.25]], "relaxed_in": "r²SCAN", "starting_structure": "a calculated one from the Alexandria database"}, "ground_state": {"method": "r²SCAN", "program": "our DFT code", "energy_above_hull_meV_per_atom": 0, "magnetic_order": "none"}, "notes_on_the_results": {"notes": ["Aligned by the mean electrostatic potential, HSE06's valence-band top lies 0.27 eV below r²SCAN's, and its conduction-band bottom 0.44 eV above r²SCAN's, whose gap is 1.26 eV with the supercell's settings. These values leave out spin–orbit coupling, which hardly changes the ground state's gap. Unless it is said below, a deep level stays put while those edges move, so its depth changes by that edge's shift.", "At the level (0/−1) the hole is localised on a pair of Co that were 2.76 Å apart. Its energy is taken from the orbital that it empties, in the distorted cell with that orbital filled, since r²SCAN would spread it out, and moves with the valence-band top from r²SCAN to HSE06. It isn't known whether the defect can turn positive, since no starting structure put a second hole into the first one's distortion.", "At a charge of −1, it has 4 O at 2.05 Å and 1 S at 3.20 Å, where La had 6 O at 2.45 to 2.70 Å and 4 S at 2.97 to 3.22 Å (of which 2 O are now 3.39 Å away and 3 S are now 3.58 to 3.65 Å away), and lies 0.8 Å off the site. At a charge of 0 the defect has the localised hole. It is shared by two Co, which close from 2.76 to 2.56 Å and hold 35% of its orbital each.", "At a charge of +1 it or the atoms near it can rearrange, but the best such structure that was found misses being stable by 0.46 eV where it comes nearest: it has 4 O at 2.09 Å and 1 S at 2.83 Å, where La had 6 O at 2.45 to 2.70 Å and 4 S at 2.97 to 3.22 Å (of which 2 O are now 3.31 to 3.35 Å away and 3 S are now 3.34 to 3.50 Å away), and lies 0.7 Å off the site, and one S atom has moved 0.8 Å towards the defect's site.", "At a charge of 0 the defect can capture an electron from the conduction-band bottom, which frees 1.38 eV. The atoms then move, by 1.9 amu^½ Å in mass-weighted distance, and give 0.40 eV to phonons, so the emission peaks at 0.98 eV. Of that relaxation, 0.15 eV is the correction for the cell's size, mostly for the ions' polarisation beyond it. The motion and its forces are only those within the cell. By the forces that set off that motion, the phonons' mean energy is 36 meV, and so the Huang–Rhys factor is 11. That makes the band 0.28 eV wide at half its height in the cold, and 0.37 eV at 300 K. The two states' parabolas cross 0.59 eV up, which is the classical barrier to capture without light. Any error in HSE06's gap passes into these energies. Stiff modes rule the phonons' mean energy, so the Huang–Rhys factor is a lower bound. In our tests in GaN, this method's emission peaks were 0.15 to 0.9 eV too low.", "By this method a hole also traps itself in the perfect crystal, by 0.32 eV, so no more than the rest of its depth binds it to the defect."]}, "run_times": {"this_property": ["Our DFT code, HSE06 single point with band energies (28 atoms, 45 k-points, bands at 3 k-points): 6.4 min on 16 vCPUs (AMD EPYC).", "Our DFT code, r²SCAN single point with band energies (28 atoms, 54 k-points, bands at 4 k-points): 25 s on 4 vCPUs (AMD EPYC).", "Our DFT code, r²SCAN DFPT Γ-point phonons, permittivity and Born charges with their ground state (28 atoms, 96 k-points, further k-points of its own for the field's response): 2.5 min on 16 vCPUs (AMD EPYC).", "pydefect, finite-size charge corrections, 16 runs: 2 to 4 s each on 4 vCPUs, summing to 40 s.", "Its runs, timed or not, include those on the perfect crystal, and any on an element, but not those behind its hull of competing phases."]}}